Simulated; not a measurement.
{"formula": "BiCdS2Br", "space_group": "C2/m", "property": "point defect", "of": {"defect": "Cd vacancy", "site": ["Cd", "2a", 0, 0, 0]}, "method": {"name": "HSE06 supercell at one k-point, with the atoms held where r²SCAN left them after a search in PBEsol, and corrected for its size", "program": "VASP 6.6.1, with our DFT code for the band gap and the permittivities, and pydefect 0.10.1 for the correction"}, "notes": ["At a charge of 0 or above, the vacancy's holes can bond the anions around it in many ways. So further starting structures brought those anions together, or moved one towards the empty site. The most promising new structures, if any, were also relaxed in r²SCAN, and count where it finds them clearly lower. A still lower one isn't ruled out.", "In such a compound of Bi, HSE06's gap may be too wide as well as too narrow, and the levels' depths err with it.", "The remaining notes are on the crystal's structure and ground state.", "Without spin–orbit coupling, the gap in r²SCAN of a compound of Pb, Bi or Po can be far wider than the real one, as it is in PbTe and Bi₂Te₃.", "With spin–orbit coupling a gap in r²SCAN is usually too narrow, so it needn't be nearer the real one than the gap without."], "caution": "Some of these results are doubtful; see the notes after them.", "structure": {"cell": {"a": 13.073, "b": 4.03, "c": 9.656, "beta": 91.58}, "sites": [["Bi", "4i", 0.283, 0, 0.1941], ["Cd", "2a", 0, 0, 0], ["Cd", "2c", 0, 0, 0.5], ["S", "4i", 0.0812, 0, 0.7564], ["S", "4i", 0.3563, 0, 0.9464], ["Br", "4i", 0.3625, 0, 0.57]], "relaxed_in": "r²SCAN", "starting_structure": "a measured one from the Crystallography Open Database"}, "values": {"host_band_gap_eV": 2.58, "stable_charges": [4, 2, 0, -2], "further_charges_may_be_stable": true, "transition_levels": [{"charges": "+4/+2", "above_valence_band_eV": 0.53, "below_conduction_band_eV": 2.05}, {"charges": "+2/0", "above_valence_band_eV": 0.98, "below_conduction_band_eV": 1.6}, {"charges": "0/-2", "above_valence_band_eV": 1.0, "below_conduction_band_eV": 1.58}]}, "ground_state": {"method": "r²SCAN", "program": "our DFT code", "energy_above_hull_meV_per_atom": 0, "magnetic_order": "none"}, "notes_on_the_results": {"notes": ["Charges from +4 to −2 were calculated, in a supercell of 50 atoms whose images lie 9.7 Å apart. There, at one mean-value k-point, away from Γ, VASP relaxed 40 defect structures with PBEsol, and then, with r²SCAN, the best at each charge that the defect held. A relaxation stops, often at its first step in the second functional, once it is predicted to gain under 4 meV more in the first or 8 meV in the second, and that gain is counted. One that runs out of steps may have up to 50 meV left. The size correction (after Kumagai and Oba) uses a static permittivity of 15 to 53 by axis. Of two sites it is on the one that is lowest at a charge of −2, by 0.10 eV in PBEsol. Its other charges were started only there, and on another site its levels may differ.", "VASP then ran HSE06 on eight of the defect's structures and on the perfect cell, with the atoms held. Those are the states that were stable in r²SCAN or might become so, and the hybrid hasn't tested any other charge. The valence-band top is the perfect cell's highest level, moved by r²SCAN's step from its k-point to the true top, and the gap of 2.6 eV is HSE06's by our DFT code. These values leave out spin–orbit coupling, which narrows the ground state's gap by 0.43 eV.", "As the Fermi level rises through the gap, the defect's charge goes from +4 to +2, then 0, then −2. (+4/+2) lies 0.53 eV above the valence-band top and 2.05 eV below the conduction-band bottom. It takes more than one electron at once, but there the charge +3 lies 0.07 eV higher, so near that a negative U isn't shown. (+2/0) lies 0.98 eV above the valence-band top and 1.60 eV below the conduction-band bottom. It takes more than one electron at once (negative U), and there the charge +1 lies 0.71 eV higher. (0/−2) lies 1.00 eV above the valence-band top and 1.58 eV below the conduction-band bottom. It takes more than one electron at once (negative U), and there the charge −1 lies 0.71 eV higher.", "Counting from the valence-band top, the study from r²SCAN's energies, in the same gap, has (+4/+2) at 0.51 eV; (+2/−2) at 0.93 eV.", "At a charge of −2, its 6 nearest S (at first 2.61 to 2.79 Å away) move about 0.05 Å outwards. At a charge of 0, its 6 nearest S (at first 2.61 to 2.79 Å away) move by up to 0.2 Å outwards and 0.6 Å inwards, and two S have formed a bond of 2.09 Å. At a charge of +2, one S atom nearby moves 2.5 Å, into the empty site, and then has 2 S at 2.05 to 2.12 Å. At a charge of +4, one S atom nearby moves 3.3 Å, into the empty site, and then has 3 S at 2.04 to 2.12 Å.", "At a charge of +4 it has in effect become S on Cd's site beside a vacancy of S. No barrier to that change was calculated, so a plain vacancy may persist, with other levels. Only the nearest neighbours are listed, so longer bonds may be left out."], "on_the_method": {"known_error": "This sort of defect wasn't checked systematically, but donors' levels deeper than 0.1 eV were 0.3 eV from measured ones on average, and anion vacancies' 0.5 eV."}}, "run_times": {"this_property": ["Our DFT code, r²SCAN single point, 2 runs (10 atoms): 8 s (40 k-points) and 15 s (162 k-points) on 4 vCPUs (AMD EPYC).", "Our DFT code, HSE06 single point with band energies (10 atoms, 48 k-points, bands at 1 k-point): 42 s on 16 vCPUs (AMD EPYC).", "Our DFT code, r²SCAN single point with band energies (10 atoms, 96 k-points, bands at 4 k-points): 19 s on 4 vCPUs (Intel Xeon).", "Our DFT code, r²SCAN DFPT Γ-point phonons, permittivity and Born charges with their ground state (10 atoms, 60 k-points, further k-points of its own for the field's response): 53 s on 16 vCPUs (AMD EPYC).", "pydefect, finite-size charge corrections, 50 runs: 2 to 5 s each on 4 vCPUs, summing to 2.3 min.", "Its runs, timed or not, include those on the perfect crystal, and the semilocal search for the defect's structures."]}}